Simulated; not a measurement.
{"step": "Si3H8* → SiH3SiHSiH3* + H*", "covered_by": "O*, 16 in the cell, or 12.9 a nm²", "face": "tetragonal WSi₂(112)", "about": "Part of a network of reactions for the thermal atomic layer deposition of WSi2 on itself. The slab was cut from the crystal at rev-vdW-DF2's lattice (a = 3.226, c = 7.858 Å), and is 8.4 Å thick, with its lowest 57% of atoms held and Si outermost. In rev-vdW-DF2 it had the lowest surface energy of 19 endings of 9 low-index faces that aren't polar, each in its smallest cell, at chemical potentials midway between those of the film's equilibria with its two neighbouring solids. In rev-vdW-DF2's tests of this slab with Cl, CO and an adatom, a finer k-mesh than the energies' moved an energy of adsorption by up to 0.005 eV (0.3%), a wider cell (where the site was the same) by 0.04 eV (2.4%), and more held layers by 0.09 eV (5.5%), where the percentages are of those energies' mean size. Its outer atoms shift off their symmetric places, in patterns that lie within 0.02 eV a cell of one another. The film is taken to be this form of the crystal, though it may grow in another, or be amorphous.", "method": "Plane-wave PAW DFT in our DFT code. rev-vdW-DF2 made the structures and vibrations, from starts that learned potentials proposed, and r²SCAN+rVV10, optB88-vdW and RPBE are single points on those structures. optB88-vdW is close kin to rev-vdW-DF2, so their agreement shows little. RPBE has no dispersion, so it binds large fragments too weakly, to the slab and to each other. A star marks what is adsorbed. Energies are electronic, with no zero-point energy unless they say so. PET-MAD ran with D3 dispersion. The slab is W24Si60, with its lowest 48 atoms held, in a cell of 1.24 nm² by 27.5 Å, with a dipole correction. Its k-mesh is 2×2 shifted for structures and 3×3 for energies, which are extrapolated from a Gaussian smearing of 0.2 eV. Each energy had a search for lower electronic states. rev-vdW-DF2's also tested for a magnet, and the other methods have spin only where it found one. In a bond or a structure the slab's atoms are marked (s) and the layer's (l), and z is from the slab's highest atom under the layer alone. Atoms count as bonded within 1.22 times the sum of their covalent radii plus 0.1 Å, and hollows of different stacking aren't told apart. Wavenumbers are with the slab held still, so by the reduced mass the stretch of a bond to one of its atoms is too low, by up to about half where that atom is much the lighter. The layer is held still too, so the stretch of a heavy atom's bond to one of its light atoms can be several times too low. The layer's copies are spectators, and whatever the equation names is added to them. Every structure has that same count, which stay whole on the slab but are arranged anew, and its energy is taken against the layer alone, as its own search arranged it, which needn't be the lowest way. What is added can squeeze the spectators into the rest of a small cell, which can cost more than on a wide face at this coverage. Only a metal atom that is added, bare or in a complex, may bond to spectators, and not if one of its ligands is their like. Any other bond to one counts as another species, and so as another step. Whether such a layer would form, or last at a process's temperature, isn't tested here. Each reactant and product is at its lowest found, in a cell of its own with the whole layer. But Si3H8* was sought by landing the free molecule, so a lower form may lie behind a barrier. A path may pass through such a form, and the values still count from the given one.", "the_layer_alone_in_rev-vdW-DF2": {"copies_by_their_bonds": {"O to 2 Si": 12, "O to 2 Si and 1 W": 3, "O to 1 Si and 1 W": 1}, "copies_under_a_slab_atom": 3, "it_rebuilds_the_face": "It moves atoms of the slab by up to about 1.7 Å."}, "search": "The learned potential PET-MAD began 18 scans and 40 guesses with the bonds half made, tried tops in 112 further arrangements of the spectators, and refined the lowest. DFT tried 3 of its lowest paths, and a lower one may exist. Moves between sites, of the spectators too, are taken to be faster than the step.", "known_errors": ["Against 15 barriers of small molecules on Ru, Rh, Ir and NiAl, derived from measurements (three are those of functionals that match molecular beams, one of them RPBE), the mean absolute error was 0.41 eV (46% of the mean size) in rev-vdW-DF2, 0.50 (55%) in r²SCAN+rVV10, 0.35 (39%) in optB88-vdW and 0.16 (18%) in RPBE. On average rev-vdW-DF2 put the 7 from the gas 0.56 eV (77%) too low, the 5 splittings on the surface 0.29 eV (31%) too low and the 3 recombinations 0.28 eV (22%) too high. In rev-vdW-DF2, 29 differences between them of over 0.2 eV (0.87 on average) were 58% off, and 86% had the right sign. So rev-vdW-DF2 missed our pass mark (0.2 eV and 25%, with differences under 50% off and 85% right in sign). RPBE met it. Trends between faces are barely tested. No measured case had a halogen, a precursor or a large ligand, or was on Mo or a silicide.", "That check is of clean faces. Among spectators only two values were checked, water's binding among O on Ru and CO's barrier to burning among O on Rh (with 0.44 of a layer, against the measured 0.5), and the mean absolute error was 0.18 eV (20% of the mean size) in rev-vdW-DF2, 0.33 (37%) in r²SCAN+rVV10, 0.18 (21%) in optB88-vdW and 0.27 (30%) in RPBE. These are too few for a pass.", "A lower arrangement may exist. A fragment that is no step's reactant has seldom had such a start.", "Of 161 random states and tops on covered faces, a search twice as long from another seed found one lower by over 0.1 eV for 29 (18%), by 1.12 eV at most, and only a higher one for 25. It found one for 1 of the 2 that had none.", "In 14 random cases with no spin in the narrower cells, VASP's r²SCAN+rVV10 gave the saddles' heights over their two ends within 0.008 eV of this program's on average (1.0% of their mean size), and 0.04 eV at worst."], "outcome": "The top is a saddle that was converged on DFT's forces, with a negative curvature along its mode. DFT relaxations from its two sides gave the structures before and after it. Those could stop at 0.05 eV/Å, so either may be a shelf and no true minimum.", "top_above_the_reactants_eV": {"covered": {"rev-vdW-DF2": 1.19, "r²SCAN+rVV10": 1.11, "optB88-vdW": 1.28, "RPBE": 1.46, "range": "0.35 eV, 28% of their mean size (0.17 eV without RPBE)"}, "clean": {"rev-vdW-DF2": 0.31, "r²SCAN+rVV10": 0.32, "optB88-vdW": 0.39, "RPBE": 0.42}}, "top_above_the_free_molecule_eV": {"covered": {"rev-vdW-DF2": 0.43, "r²SCAN+rVV10": 0.34, "optB88-vdW": 0.34, "RPBE": 1.86, "range": "1.52 eV, 205% of their mean size (0.09 eV without RPBE)", "signs": "agree"}, "clean": {"rev-vdW-DF2": -0.23, "r²SCAN+rVV10": -0.2, "optB88-vdW": -0.24, "RPBE": 0.7}}, "top_above_the_products_eV": {"covered": {"rev-vdW-DF2": 1.44, "r²SCAN+rVV10": 1.52, "optB88-vdW": 1.48, "RPBE": 1.71, "range": "0.27 eV, 18% of their mean size (0.08 eV without RPBE)"}, "clean": {"rev-vdW-DF2": 1.63, "r²SCAN+rVV10": 1.81, "optB88-vdW": 1.69, "RPBE": 1.73}}, "reaction_energy_eV": {"covered": {"rev-vdW-DF2": -0.25, "r²SCAN+rVV10": -0.4, "optB88-vdW": -0.2, "RPBE": -0.25, "range": "0.20 eV, 73% of their mean size (0.20 eV without RPBE)", "signs": "agree"}, "clean": {"rev-vdW-DF2": -1.32, "r²SCAN+rVV10": -1.5, "optB88-vdW": -1.3, "RPBE": -1.31}}, "rise_of_the_top_from_the_clean_face_eV": {"rev-vdW-DF2": 0.66, "r²SCAN+rVV10": 0.54, "optB88-vdW": 0.59, "RPBE": 1.16, "range": "0.62 eV, 84% of their mean size (0.12 eV without RPBE)", "signs": "agree"}, "rates": {"about": "By transition-state theory, at kT/h over the highest in free energy of the top and the two sides, with no tunnelling, diffusion or count of equivalent paths. Where two fragments meet, a constant is per site, and is to be multiplied by both coverages. The adsorbate's atoms vibrate harmonically on a rigid slab, with imaginary modes and those under 50 cm⁻¹ raised to that, which understates the entropy of what is loosely bound. They leave out the layer's own vibrations and the entropy of its arrangements.", "°C": [200, 300, 400], "forward": {"rev-vdW-DF2_zero_point_change_to_the_top_eV": -0.04, "rev-vdW-DF2_prefactor_over_the_top_at_300_°C_per_s": "6.2e+11", "log10_rate_constant_per_s": {"rev-vdW-DF2": [-0.5, 1.7, 3.2], "r²SCAN+rVV10": [0.3, 2.3, 3.7], "optB88-vdW": [-1.5, 0.8, 2.5], "RPBE": [-3.4, -0.7, 1.1], "range": [3.7, 3.0, 2.6], "range_without_RPBE": [1.8, 1.5, 1.2]}}, "backward": {"rev-vdW-DF2_zero_point_change_to_the_top_eV": -0.01, "rev-vdW-DF2_prefactor_over_the_top_at_300_°C_per_s": "1.5e+12", "log10_rate_constant_per_s": {"rev-vdW-DF2": [-3.1, -0.4, 1.5], "r²SCAN+rVV10": [-3.9, -1.1, 0.9], "optB88-vdW": [-3.5, -0.8, 1.2], "RPBE": [-5.9, -2.8, -0.5], "range": [2.8, 2.4, 2.0], "range_without_RPBE": [0.8, 0.7, 0.6]}}, "from_the_gas": {"about": "Of an ideal gas that is trapped at every collision, and then either leaves or takes this step, on 15 sites a nm². It assumes a free way to where the path begins, which may be a ready hole in the layer, so the real chance may be orders of magnitude lower.", "collisions_per_site_and_s_at_10_Pa": [8400.0, 7600.0, 7000.0], "log10_chance_per_collision_if_the_way_in_is_free": {"rev-vdW-DF2": [-10.7, -9.8, -9.2], "r²SCAN+rVV10": [-9.8, -9.0, -8.5], "optB88-vdW": [-9.8, -9.1, -8.5], "RPBE": [-26.0, -22.4, -19.9], "range": [16.2, 13.4, 11.4], "range_without_RPBE": [0.9, 0.8, 0.7]}}}, "in_rev-vdW-DF2": {"apart": {"Si3H8*": "no bond to the slab", "H*": "H to 1 W", "SiH3SiHSiH3*": "Si to 1 Si"}, "along_the_path": {"before": {"eV_against_the_top_on_the_structures_mesh": -1.17, "parting_Si5–H6_Å": 1.53, "bonded": "no bond to the slab"}, "top": {"eV_against_the_top_on_the_structures_mesh": 0.0, "parting_Si5–H6_Å": 2.19, "bonded": "H to 1 Si (×3); Si to 1 Si"}, "after": {"eV_against_the_top_on_the_structures_mesh": -1.3, "parting_Si5–H6_Å": 3.38, "bonded": "H to 1 Si (×2); Si to 1 Si; H to 1 Si and 1 W"}}, "at_the_top": {"bonds_to_the_slab_Å": {"H3–Si(s)": [1.84], "Si5–Si(s)": [2.71], "H6–Si(s)": [1.59], "H10–Si(s)": [1.86]}, "own_bonds_Å": {"Si1–H2": 1.49, "Si1–H3": 1.57, "Si1–H4": 1.49, "Si1–Si5": 2.36, "Si5–H7": 1.5, "Si5–Si8": 2.34, "Si8–H9": 1.49, "Si8–H10": 1.54, "Si8–H11": 1.49}, "bader_charge_e": -0.45, "bader_charges_e": {"Si1": 1.75, "Si5": 0.88, "Si8": 1.83}, "work_function_eV": {"the_layer_alone": 5.9, "with_it": 5.11}, "wavenumbers_cm-1": "1074i 63 81 95 128 143 158 211 346 372 408 437 491 505 526 532 588 657 717 842 883 889 897 1026 1048 1694 1707 1889 2130 2139 2147 2164 2180", "to_the_nearest_spectators_Å": ["H10–O(l) 2.45", "H6–O(l) 2.69", "H3–O(l) 2.84"], "structure_Å": "Si1 0.00 0.00 2.54; H2 0.45 -0.85 3.69; H3 0.31 -0.96 1.34; H4 -1.49 0.09 2.49; Si5 1.17 2.03 2.22; H6 1.50 2.96 0.26; H7 0.54 3.06 3.11; Si8 3.37 1.63 2.91; H9 4.03 2.74 3.64; H10 4.20 1.45 1.63; H11 3.57 0.33 3.61; Si(s) 1.18 -0.64 -0.25; Si(s) 0.10 2.40 -0.25; Si(s) 4.63 2.46 0.13; O(l) 6.10 2.77 0.83; O(l) 1.65 5.53 1.03; O(l) -0.63 -3.55 0.62"}}, "notes": ["The two faces' tops are bound in unlike ways, so their difference includes a change of path.", "In RPBE the reactant lies above the free molecule at this structure, so barriers and rates from that state mean little there."], "doubts": ["Some of these results are doubtful; see the notes after them."], "notes_on_the_results": {"doubts": ["Si3H8*, with the layer, moves an atom of the slab by about 1.68 Å, so it doesn't simply lie on the face as that was cut.", "On PET-MAD 12 of 112 starts of Si3H8* broke up, so it may split where it reaches the slab, as most of those starts put it in a ready hole in the layer. Its state is only the lowest that stayed whole.", "H*, with the layer, moves an atom of the slab by about 1.67 Å, so it doesn't simply lie on the face as that was cut.", "SiH3SiHSiH3*, with the layer, moves an atom of the slab by about 1.7 Å, so it doesn't simply lie on the face as that was cut.", "The top, with the layer, moves an atom of the slab by about 1.8 Å, so it doesn't simply lie on the face as that was cut."]}, "run_times": ["a search for a fragment's layers with the learned potential PET-MAD (113 atoms): 4,256 s on 16 vCPUs (AMD EPYC).", "anneals by molecular dynamics, and relaxations with a learned potential, and not DFT (100 atoms): 118 s on one shared H100.", "relaxations with a learned potential, and not DFT (100 atoms): 2 s on one shared H100.", "rev-vdW-DF2 relaxation of a slab in our DFT code, 2 runs (100 atoms): 112 to 137 s each on 16 vCPUs (AMD EPYC).", "rev-vdW-DF2 single point on a slab in our DFT code, with a search for lower electronic states, 4 runs (100 to 111 atoms): 39 to 577 s each on 16 vCPUs (AMD EPYC, Intel Xeon).", "a search for a fragment's poses with the learned potential PET-MAD (95 atoms): 637 s on 16 vCPUs (AMD EPYC).", "a search for a step's saddles with the learned potential PET-MAD, 2 runs (95 to 111 atoms): 1,570 to 2,643 s each on 16 vCPUs (AMD EPYC, Intel Xeon).", "a search for a fragment's poses among spectators with the learned potential PET-MAD (111 atoms): 1,032 s on 16 vCPUs (AMD EPYC).", "rev-vdW-DF2 search for a saddle and its ends in our DFT code, with the learned potential PET-MAD choosing the steps (111 atoms): 1,608 s on 16 vCPUs (Intel Xeon).", "r²SCAN+rVV10 single point on a slab in our DFT code, with a search for lower electronic states, 2 runs (100 to 111 atoms): 126 to 160 s each on 16 vCPUs (AMD EPYC).", "optB88-vdW single point on a slab in our DFT code, with a search for lower electronic states, 2 runs (100 to 111 atoms): 50 to 91 s each on 16 vCPUs (AMD EPYC, Intel Xeon).", "RPBE single point on a slab in our DFT code, with a search for lower electronic states, 2 runs (100 to 111 atoms): 38 to 95 s each on 16 vCPUs (AMD EPYC, Intel Xeon).", "rev-vdW-DF2 force constants of an adsorbate by finite differences in our DFT code, 2 runs (111 atoms): 408 to 864 s each on 16 vCPUs (AMD EPYC, Intel Xeon)."]}